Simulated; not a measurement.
{"formula": "Ca8Fe3N8", "space_group": "C2/m", "property": "electric field gradients and quadrupole couplings", "method": {"name": "r²SCAN", "program": "dft", "known_error": "In our tests on 74 crystals, none a known magnet or with a U, 83 quadrupole couplings lay typically 10% from the measured ones, but small ones can be far off, and in four salts with nearly degenerate d orbitals Fe's Mössbauer splittings were mostly 1.6 to 3 times too large."}, "notes": ["The gradients are for atoms at rest. Vzz is the tensor's principal value of largest size. A coupling is the size of eQVzz/h, for the isotope's tabulated quadrupole moment Q (Stone, IAEA, INDC(NDS)-0833, 2021). A site's number counts its element's sites in the structure's order.", "The gradients are those of the magnetic state, whose order, uneven filling of the orbitals or slight distortion can give a site a gradient or an asymmetry that the structure's symmetry forbids. Where it makes a site's atoms differ, the largest is given. An NQR line leaves out the hyperfine field of that order, which would split it.", "The remaining notes are on the crystal's structure and ground state.", "r²SCAN can give a metal moments that are too large, or that the real one lacks, and can choose the wrong order."], "caution": "Some of these results are doubtful; see the notes after them.", "structure": {"cell": {"a": 17.786, "b": 4.969, "c": 7.073, "beta": 106.24}, "sites": [["Ca", "4i", 0.0919, 0, 0.4679], ["Ca", "4i", 0.1669, 0, 0.97], ["Ca", "4i", 0.3015, 0, 0.6914], ["Ca", "4i", 0.4694, 0, 0.2432], ["Fe", "2a", 0, 0, 0], ["Fe", "4i", 0.312, 0, 0.2928], ["N", "4i", 0.0302, 0, 0.7719], ["N", "4i", 0.2198, 0, 0.331], ["N", "4i", 0.3231, 0, 0.0581], ["N", "4i", 0.3955, 0, 0.4948]], "relaxed_in": "r²SCAN", "starting_structure": "a calculated one from the Materials Project"}, "values": {"sites": {"Ca1": {"Vzz_1e21_V_per_m2": -2.51, "asymmetry": 0.84, "isotope": "43Ca", "quadrupole_coupling_size_MHz": 2.47, "highest_NQR_line_MHz": 0.49}, "Ca2": {"Vzz_1e21_V_per_m2": 5.0, "asymmetry": 0.37, "isotope": "43Ca", "quadrupole_coupling_size_MHz": 4.93, "highest_NQR_line_MHz": 1.04}, "Ca3": {"Vzz_1e21_V_per_m2": 4.23, "asymmetry": 0.12, "isotope": "43Ca", "quadrupole_coupling_size_MHz": 4.17, "highest_NQR_line_MHz": 0.892}, "Ca4": {"Vzz_1e21_V_per_m2": -4.36, "asymmetry": 0.53, "isotope": "43Ca", "quadrupole_coupling_size_MHz": 4.3, "highest_NQR_line_MHz": 0.894}, "Fe1": {"Vzz_1e21_V_per_m2": -15.2, "asymmetry": 0.01}, "Fe2": {"Vzz_1e21_V_per_m2": 1.56, "asymmetry": 0.34}, "N1": {"Vzz_1e21_V_per_m2": -0.61, "asymmetry": 0.46, "Vzz_axis": "at 44° to its shortest bond (to Fe)", "isotope": "14N", "quadrupole_coupling_size_MHz": 0.3, "highest_NQR_line_MHz": 0.259}, "N2": {"Vzz_1e21_V_per_m2": -0.88, "asymmetry": 0.67, "Vzz_axis": "along b", "isotope": "14N", "quadrupole_coupling_size_MHz": 0.435, "highest_NQR_line_MHz": 0.399}, "N3": {"Vzz_1e21_V_per_m2": -1.32, "asymmetry": 0.49, "Vzz_axis": "along b", "isotope": "14N", "quadrupole_coupling_size_MHz": 0.651, "highest_NQR_line_MHz": 0.567}, "N4": {"Vzz_1e21_V_per_m2": 1.3, "asymmetry": 0.45, "Vzz_axis": "at 14° to its shortest bond (to Fe)", "isotope": "14N", "quadrupole_coupling_size_MHz": 0.642, "highest_NQR_line_MHz": 0.554}}}, "ground_state": {"method": "r²SCAN", "program": "dft", "energy_above_hull_meV_per_atom": 7, "magnetic_order": "ferrimagnetic"}, "notes_on_the_results": {"notes": ["By Löwdin's projections, N2's p orbital along the axis of Vzz holds 1.47 electrons, and the two across it 1.39 each on average; N3's p orbital along the axis of Vzz holds 1.47 electrons, and the two across it 1.38 each on average; N4's p orbital along the axis of Vzz holds 1.35 electrons, and the two across it 1.46 each on average. These counts move charge from anions to cations, so they compare only between sites with like neighbours, and to about 0.03 electron. In our tests an imbalance of under 0.2 electron followed the gradient poorly.", "At Ca1, Ca2, Ca3, Ca4, Fe1 and Fe2, a coarser mesh of k-points may change the gradient by up to a quarter, or by 0.04 × 10²¹ V/m² where it is small.", "Where the asymmetry is near 1, Vzz's sign and axis say little.", "The remaining notes are on the crystal's structure and ground state.", "The ground state's bands, in r²SCAN, touch or overlap only slightly, and that functional can close a real gap."]}, "run_times": {"this_property": ["r²SCAN single point with electric field gradients, 2 runs (19 atoms, spin-polarised): 67 s (336 k-points) and 2.2 min (720 k-points) on 16 vCPUs (AMD EPYC).", "r²SCAN single point (19 atoms, 336 k-points, spin-polarised): 65 s on 16 vCPUs (AMD EPYC).", "Together these used 70 vCPU-minutes."]}}